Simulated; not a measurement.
{"formula": "Bi2O2S", "space_group": "I4/mmm", "property": "phonon spectrum", "method": {"name": "harmonic phonons by finite displacements in r²SCAN", "program": "Our DFT code for the forces and phonopy 4.13 for the interpolation, with our own scripts for the force constants and sums", "known_error": "In our tests of r²SCAN, 11 of 136 crystals with a measured structure had an imaginary mode, and in 7 crystals whose lowest mode was at 20i to 73i cm⁻¹, VASP's lay within 9 cm⁻¹ of it."}, "notes": ["The force constants are from frozen waves at 10 distinct wavevectors, on a superlattice that is at least 10 Å across.", "The LO–TO splitting is from Born charges and ε∞ found by perturbation theory in our DFT code with r²SCAN.", "The optical frequencies at Γ are without the shift of the longitudinal modes.", "The zone's boundary is listed only where a wave doubles the cell.", "The dispersion's lines are in the reciprocal axes of the conventional cell, and run from Γ up to the wave that doubles the primitive cell. A point with * is interpolated, which is least sure for the lowest branches, and can make a real mode imaginary. At ζ = 0 the longitudinal modes have their shift for that direction.", "A negative frequency is an imaginary one.", "Wavevectors q are in the reciprocal axes of the conventional cell.", "The vibrations are calculated without spin–orbit coupling, which can shift them with such heavy atoms.", "The remaining notes are on the crystal's structure and ground state.", "Without spin–orbit coupling, the gap in r²SCAN of a compound of Pb, Bi or Po can be far wider than the real one, as it is in PbTe and Bi₂Te₃.", "With spin–orbit coupling a gap in r²SCAN is usually too narrow, so it needn't be nearer the real one than the gap without."], "caution": "Some of these results are doubtful; see the notes after them.", "values": {"has_imaginary_modes": true, "most_imaginary_frequency_cm-1": -36, "most_imaginary_at": "Γ", "highest_frequency_cm-1": 533, "optical_frequencies_at_gamma_cm-1": [-36, -36, 49, 63, 63, 174, 283, 283, 374, 420, 457, 457], "highest_longitudinal_frequency_at_gamma_cm-1": 532, "frequencies_at_zone_boundary_cm-1": {"q = (0, 0, 1)": [-16, -16, 14, 14, 82, 104, 104, 148, 221, 280, 280, 371, 454, 454, 533], "q = (1/2, 0, 1/2)": [43, 46, 55, 68, 103, 136, 138, 155, 162, 360, 362, 389, 394, 423, 432], "q = (1/2, 1/2, 0)": [49, 73, 76, 114, 143, 144, 155, 158, 168, 249, 251, 298, 302, 488, 507]}, "dispersion_cm-1": {"(ζ, 0, 0)": {"ζ = 0": [-36, 0, 0, 0, 49, 63, 63, 174, 181, 283, 374, 420, 433, 457, 457], "ζ = 1/4*": [27, 31, 55, 60, 85, 88, 128, 151, 184, 319, 349, 386, 431, 446, 458], "ζ = 1/2": [40, 43, 55, 85, 93, 136, 141, 150, 165, 361, 361, 390, 393, 425, 430], "ζ = 3/4*": [26, 30, 48, 63, 114, 117, 119, 131, 145, 306, 354, 396, 430, 444, 455], "ζ = 1": [-16, -16, 14, 14, 82, 104, 104, 148, 221, 280, 280, 371, 454, 454, 533]}, "(ζ, ζ, 0)": {"ζ = 0": [-36, 0, 0, 0, 49, 63, 63, 174, 181, 283, 374, 420, 433, 457, 457], "ζ = 1/8*": [6, 12, 39, 48, 63, 82, 100, 162, 185, 274, 368, 399, 441, 443, 469], "ζ = 1/4": [28, 35, 51, 93, 96, 117, 136, 158, 178, 258, 350, 361, 388, 468, 481], "ζ = 3/8*": [46, 55, 70, 105, 135, 146, 146, 152, 171, 251, 302, 320, 321, 486, 495], "ζ = 1/2": [49, 73, 76, 114, 143, 144, 155, 158, 168, 249, 251, 298, 302, 488, 507]}, "(0, 0, ζ)": {"ζ = 0": [-36, -36, 0, 0, 0, 63, 63, 174, 216, 283, 283, 374, 457, 457, 532], "ζ = 1/4*": [-30, -30, -7, -7, 28, 69, 69, 171, 217, 283, 283, 373, 457, 457, 532], "ζ = 1/2": [-17, -17, -11, -11, 53, 85, 85, 163, 218, 282, 282, 372, 456, 456, 532], "ζ = 3/4*": [-15, -15, 10, 10, 73, 99, 99, 153, 220, 280, 280, 371, 455, 455, 533], "ζ = 1": [-16, -16, 14, 14, 82, 104, 104, 148, 221, 280, 280, 371, 454, 454, 533]}}, "density_of_states": {"bin_width_cm-1": 40, "percent_of_modes": [7, 17, 12, 19, 5, 0, 4, 4, 9, 7, 5, 8, 3, 0], "percent_imaginary": 0.4}, "mean_frequency_cm-1": null, "zero_point_energy_meV_per_atom": null, "vibrational_entropy_J_per_K_mol_atoms": null, "isochoric_heat_capacity_J_per_K_mol_atoms": null}, "structure": {"cell": {"a": 3.839, "c": 12.029}, "sites": [["Bi", "4e", 0, 0, 0.356], ["O", "4d", 0, 0.5, 0.25], ["S", "2a", 0, 0, 0]], "relaxed_in": "r²SCAN", "starting_structure": "a calculated one from the Alexandria database"}, "ground_state": {"method": "r²SCAN", "program": "our DFT code", "energy_above_hull_meV_per_atom": 0, "magnetic_order": "none"}, "notes_on_the_results": {"notes": ["There are imaginary modes at 3 of the 10 wavevectors that were calculated. The lowest calculated mode is 36i cm⁻¹ at Γ. It has 82% of its kinetic energy on S and 11% on Bi, and moves the atoms mostly perpendicular to c. S moves furthest. So the crystal would distort at 0 K, unless zero-point motion prevents it. Heat can make such a structure stable, which harmonic phonons can't show.", "The sums over the modes don't count as values, since they need every mode to be real. With every imaginary mode, which is 0.4% of all, taken as a real one of the same size, the sums over the zone give a mean frequency of 213 cm⁻¹, a zero-point energy of 39.7 meV per atom, and at 298 K an entropy of 33.7 and a heat capacity of 22.1 J/(K·mol of atoms). The lowest gap in the spectrum runs from 221 to 241 cm⁻¹."]}, "run_times": {"this_property": ["Our DFT code, r²SCAN single point, 18 runs: from 7 s (5 atoms, 256 k-points) to 28 s (10 atoms, 128 k-points) on 4 vCPUs (AMD EPYC), summing to 6.2 min.", "Our DFT code, r²SCAN single point, 18 runs (20 atoms, 64 k-points): 13 to 21 s each on 16 vCPUs (AMD EPYC), summing to 5.2 min.", "Our DFT code, r²SCAN DFPT permittivity and Born charges with their ground state (5 atoms, 147 k-points, 784-point k-mesh for the density and further k-points of its own for the field's response): 36 s on 4 vCPUs (AMD EPYC).", "phonopy, phonon spectrum and thermal properties from given force constants (5 atoms): 2 s on 4 vCPUs (AMD EPYC).", "phonopy, phonon density of states from given force constants (5 atoms): 2 s on 4 vCPUs (AMD EPYC).", "phonopy, phonon dispersion from given force constants (5 atoms): 2 s on 4 vCPUs (AMD EPYC).", "Together these used 1.9 vCPU-hours."]}}